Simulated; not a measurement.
{"formula": "KLa(NH2)4", "space_group": "C2/c", "property": "relaxed structure and formation energy", "method": {"name": "r²SCAN", "program": "dft", "known_error": "On compounds other than oxides and halides in our tests, it missed measured formation enthalpies by 0.06 eV per atom and volumes by 1.6% on average. Its competing phases and elements may have used any of our builds. Put on one zero, their energies agreed within 0.13 meV per atom in nine of ten, but about one magnetic run in fifty ended in another state."}, "notes": ["A learned potential took the relaxation's first steps, and DFT finished it. No distortion of lower symmetry was looked for, except any that an order of spins or orbitals brings, so the crystal may be unstable against one.", "The hull is built from a list of measured and predicted phases of these elements, in the same method. Most of those were relaxed by a learned potential and then loosely by DFT, which in a few left the potential's cell as it was.", "The formation energy leaves out zero-point energy, which matters with so much hydrogen, and in our tests those of compounds rich in N–H bonds lay 0.06 to 0.19 eV per atom below their measured enthalpies.", "A label such as N1 counts that element's sites, in the structure's order.", "Our list of phases has no other structure of this formula, so none was compared.", "The gap in r²SCAN is typically 20 to 30% too narrow, by our tests."], "structure": {"cell": {"a": 7.446, "b": 17.065, "c": 6.257, "beta": 121.49}, "sites": [["K", "4e", 0, 0.193, 0.25], ["La", "4e", 0, 0.429, 0.25], ["N", "8f", 0.2219, 0.4509, 0.7213], ["N", "8f", 0.2245, 0.3277, 0.2149], ["H", "8f", 0.1245, 0.1631, 0.7401], ["H", "8f", 0.1322, 0.0241, 0.1953], ["H", "8f", 0.1576, 0.3018, 0.0425], ["H", "8f", 0.2253, 0.4164, 0.857]], "relaxed_in": "r²SCAN", "before_relaxation": {"source": "a guess, made by putting other elements into another crystal's structure, and relaxing or resizing it with learned potentials", "space_group": "C2/c", "cell": {"a": 7.51, "b": 17.282, "c": 6.176, "beta": 119.87}, "sites": [["K", "4e", 0, 0.1956, 0.25], ["La", "4e", 0, 0.4288, 0.25], ["N", "8f", 0.2185, 0.4532, 0.7188], ["N", "8f", 0.2195, 0.3291, 0.1995], ["H", "8f", 0.1335, 0.1565, 0.751], ["H", "8f", 0.1368, 0.0244, 0.2026], ["H", "8f", 0.1691, 0.2997, 0.0361], ["H", "8f", 0.2188, 0.4181, 0.8523]]}}, "values": {"formation_energy_eV_per_atom": -0.58, "energy_above_hull_meV_per_atom": 0, "cohesive_energy_eV_per_atom": 3.62, "band_gap_eV": 3.12, "gap_is_direct": false, "least_direct_gap_eV": 3.19, "density_g_per_cm3": 2.37, "volume_Å3_per_atom": 12.11, "magnetic_order": "none", "dimensions_of_bonding": 3, "is_polar": false, "nearest_neighbours_Å": {"N–H": 1.02, "La–N": 2.49, "K–N": 2.89}, "neighbours": {"K": "6 N (2 at 2.89, 2 at 2.92 and 2 at 3.16 Å) [KN₆ octahedron, angles 76 to 103°]", "La": "6 N (2 at 2.49, 2 at 2.54 and 2 at 2.70 Å) [LaN₆ octahedron, angles 81 to 98°]", "N1": "2 H at 1.02 Å (105° apart), 2 La at 2.54 and 2.70 Å (La–N–La 98°) and 1 K at 3.16 Å", "N2": "2 H at 1.02 Å (103° apart), 1 La at 2.49 Å and 2 K at 2.89 and 2.92 Å", "H1": "1 N at 1.02 Å, facing 1 N at 2.90 Å (N–H···N 164°, beyond van der Waals contact)", "H2 and H3": "1 N at 1.02 Å", "H4": "1 N at 1.02 Å, facing 1 N at 2.71 Å (N–H···N 178°)"}, "shortest_distances_of_other_pairs_Å": {"K–K": 3.91, "La–La": 3.96, "K–La": 3.98}, "lowest_mixture_of_other_formulas": [{"formula": "K(NH3)2NH2", "space_group": "C222_1", "share_of_atoms": 0.857, "formation_energy_eV_per_atom": -0.374, "structure_is_from": "the Materials Project"}, {"formula": "LaN", "space_group": "I4mm", "share_of_atoms": 0.143, "formation_energy_eV_per_atom": -1.531, "structure_is_from": "our own calculations"}], "energy_above_that_mixture_meV_per_atom": -41}, "notes_on_the_results": {"notes": ["Through its 6 N, La shares edges with 2 La. That count leaves out K.", "The formation energy is relative to bcc K, double hcp La, N₂ molecules and H₂ molecules.", "The LaN in the mixture lies 12 meV per atom below a measured form, which is in space group Fm-3m (COD 1537959).", "No moments survive from a start with parallel spins.", "The band gap is indirect, from the zone-boundary point k = (0, 1, 0) to Γ. The least direct gap lies at Γ. Here k is in the reciprocal axes of the conventional cell."]}, "run_times": {"relaxation_and_ground_state": ["The learned potential PET-MAD, first guess at the structure, which DFT may not use (28 atoms): 15 s on 4 vCPUs (AMD EPYC).", "r²SCAN single point, 2 runs (28 atoms): 13 s (120 k-points) and 14 s (36 k-points, spin-polarised) on 16 vCPUs (Intel Xeon).", "r²SCAN relaxation (28 atoms, 36 k-points, 8 steps): 19 s on 16 vCPUs (Intel Xeon).", "r²SCAN single point with band energies, 2 runs (28 atoms, 36 k-points): 7 s (bands at 10 k-points) and 11 s (bands at 82 k-points) on 16 vCPUs (Intel Xeon).", "Together these used 18 vCPU-minutes."]}}